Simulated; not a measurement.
{"formula": "Sc3MgCo8", "space_group": "R3m", "property": "magnetic ground state among collinear orders", "method": {"name": "r²SCAN", "program": "dft", "known_error": "On metals of V to Ni other than oxides and halides in our tests, it told rightly whether a magnet has a net moment or is an antiferromagnet in 82 of 96, made strong magnets' net moments 14% too large on average, and gave moments to 13 of 22 that have no magnetic order. Its competing phases and elements may have used any of our builds. Put on one zero, their energies agreed within 0.13 meV per atom in nine of ten, but about one magnetic run in fifty ended in another state."}, "notes": ["The moments are spins alone, and a site's is that within a sphere whose radius is about 0.4 of its atom's shortest bond.", "A label such as Sc1 counts that element's sites, in the structure's order.", "Moments that are too large can reverse the polarisation's sign, as they do in iron.", "In our tests r²SCAN made most magnetic metals' net moments too large, a few by over half. A weak moment can be several times too large, and even a large one may not be real."], "caution": "Some of these results are doubtful; see the notes after them.", "structure": {"cell": {"a": 4.877, "c": 23.757}, "sites": [["Sc", "3a", 0, 0, 0], ["Sc", "3a", 0, 0, 0.1273], ["Sc", "3a", 0, 0, 0.5046], ["Mg", "3a", 0, 0, 0.6277], ["Co", "3a", 0, 0, 0.3138], ["Co", "3a", 0, 0, 0.8146], ["Co", "9b", 0.1669, 0.8331, 0.3973], ["Co", "9b", 0.1648, 0.8352, 0.8982]], "relaxed_in": "r²SCAN", "starting_structure": "a calculated one from the Alexandria database"}, "values": {"magnetic_order": "ferromagnetic", "kind_of_order_is_decided_in_this_method": true, "net_moment_μB_per_formula_unit": 10.0, "magnetisation_T": 0.71, "site_moments_μB": {"Sc1": -0.41, "Sc2": -0.44, "Sc3": -0.41, "Mg": -0.1, "Co1": 1.73, "Co2": 1.65, "Co3": 1.67, "Co4": 1.64}, "spin_polarisation_at_fermi_level_percent": -59, "list_of_orders": [{"order": "parallel spins", "energy_meV_per_magnetic_atom": 0}, {"order": "spins opposed in none of the Co1–Co4 pairs at 2.42 Å, none of the Co2–Co4 pairs at 2.43 Å, none of the Co1–Co3 pairs at 2.43 Å and all of the Co2–Co3 pairs at 2.44 Å", "energy_meV_per_magnetic_atom": 41}, {"order": "spins opposed in all of the Co1–Co4 pairs at 2.42 Å, none of the Co2–Co4 pairs at 2.43 Å, none of the Co1–Co3 pairs at 2.43 Å and none of the Co2–Co3 pairs at 2.44 Å", "energy_meV_per_magnetic_atom": 47}]}, "ground_state": {"method": "r²SCAN", "program": "dft", "energy_above_hull_meV_per_atom": 0}, "notes_on_the_results": {"notes": ["By their coarse meshes of k-points, the list's energies can be several meV off.", "The polarisation is averaged over about 0.1 eV, and is negative since it favours the minority spin.", "The opposed moments on Sc are too small to count in the order's name, and over 0.5 μB they would make it ferrimagnetic.", "This is the lowest state found from 19 collinear starts. The list's distances and energies, per Co, are from rougher runs with fewer k-points, on the structure relaxed from parallel spins. With the two compared states relaxed and with the full k-points, the best other state of short period (spins opposed in none of the Co1–Co4 pairs at 2.42 Å, none of Co2–Co4 at 2.43 Å, all of Co1–Co3 at 2.43 Å and all of Co2–Co3 at 2.44 Å) lies 68 meV per Co higher. An order that turns over less often, as with two layers up and two down, or unevenly, as with one spin in four, lies closer to parallel spins, at +34 meV per Co with the full k-points, but isn't counted as the best other state. At least one more order whose period is longer than the shortest in its direction lies closer too, and isn't counted either. The list leaves out further states, from +52 up."]}}